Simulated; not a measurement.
{"formula": "Ba5SiBi2", "space_group": "Pnma", "property": "effective masses", "method": {"name": "r²SCAN+rVV10 without spin–orbit coupling or phonons, as the bare bands' conductivity masses, averaged over each edge's carriers at 300 K", "program": "The DFT code and BoltzTraP2 26.3.1", "known_error": "Without spin–orbit coupling, masses in compounds of Tl, Pb, Bi, Po or At can be far off, and in our tests on two lead chalcogenides were about four times the measured ones or more."}, "notes": ["A carrier's mass is the harmonic mean over directions.", "The distance to the next band is the least at one k-point, among the states within 0.1 eV of the edge.", "Spin–orbit coupling on its heavy atoms can change the masses markedly.", "Coordinates of k are in the reciprocal axes of the conventional cell.", "The remaining notes are on the crystal's structure and ground state.", "Without spin–orbit coupling, the gap in r²SCAN+rVV10 of a compound of Pb, Bi or Po can be far wider than the real one, as it is in PbTe and Bi₂Te₃.", "With spin–orbit coupling a gap in r²SCAN+rVV10 is usually too narrow, so it needn't be nearer the real one than the gap without."], "caution": "Some of these results are doubtful; see the notes after them.", "values": {"electron_mass_mₑ": 0.81, "electron_masses_by_direction_mₑ": {"along b": 0.56, "along c": 0.91, "along a": 1.2}, "electron_density_of_states_mass_mₑ": 1.5, "effective_density_of_conduction_states_at_300_K_per_cm3": 4.7e+19, "conduction_bottom_at": "Γ", "distance_to_the_next_conduction_band_eV": 0.0, "hole_mass_mₑ": 1.2, "hole_masses_by_direction_mₑ": {"along b": 0.88, "along a": 1.0, "along c": 2.8}, "hole_density_of_states_mass_mₑ": 2.1, "effective_density_of_valence_states_at_300_K_per_cm3": 7.9e+19, "valence_top_at": "near k = (0, 0, 0.2)", "distance_to_the_next_valence_band_eV": 0.0}, "structure": {"cell": {"a": 14.158, "b": 10.517, "c": 8.969}, "sites": [["Ba", "4c", 0, 0.25, 0.0594], ["Ba", "4c", 0.2002, 0.25, 0.6472], ["Ba", "4c", 0.2846, 0.25, 0.1695], ["Ba", "8d", 0.074, 0.5264, 0.3195], ["Si", "4c", 0.0112, 0.25, 0.4405], ["Bi", "8d", 0.1684, 0.006, 0.9367]], "relaxed_in": "r²SCAN+rVV10", "starting_structure": "a guess, made by putting other elements into another crystal's structure, and relaxing or resizing it with learned potentials"}, "ground_state": {"method": "r²SCAN+rVV10", "program": "dft", "energy_above_hull_meV_per_atom": 0, "magnetic_order": "none"}, "notes_on_the_results": {"notes": ["Two bands meet at the conduction bottom, to within 5 meV.", "With spin–orbit coupling the valence top is at Γ, so the holes' masses may differ from these.", "The remaining notes are on the crystal's structure and ground state.", "The ground state's band edges weren't searched for again with spin–orbit coupling, so its gap with that may be too wide."]}, "run_times": {"this_property": ["r²SCAN+rVV10 single point with band energies, 7 runs (32 atoms, 24 k-points): from 16 s (bands at 2 k-points) to 2.8 min (bands at 320 k-points) on 16 vCPUs, summing to 10 min.", "BoltzTraP2, band interpolation and Boltzmann transport (32 atoms, 19 bands, 382 irreducible k-points): 8 s on 4 vCPUs (Intel Xeon).", "Together these used 2.8 vCPU-hours."]}}